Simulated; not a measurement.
{"formula": "SrNiZn2Ga", "space_group": "Imm2", "property": "optical response and colour of a metal", "method": {"name": "r²SCAN", "program": "dft", "known_error": "In our tests on 21 metals, its reflectance near 633 nm missed the measured one by 4 percentage points in the median, but by 19 to 28 in copper, TiN and AuAl₂, and in an earlier test by 38 in VN."}, "notes": ["The spectrum is that of independent particles, without local fields or spin–orbit coupling. The free electrons' damping isn't calculated, but taken as 0.1 eV. The transitions between bands are smeared by 0.1 eV, and their lifetimes, which would smooth peaks and dips, are left out.", "A reflectance is a flat surface's at normal incidence, and the colour is that of its mirror reflection in daylight. They and ε are means over polarisations. The film is free-standing and has that mean ε, and the sunlight is AM1.5G. The sphere is far smaller than the wavelength, and a value for a range is a mean over photon energy. The dip is the lowest clear local minimum from 390 to 750 nm, and its place is only rough.", "The lowest plasmon is taken as the first energy at which ε₁ rises through zero with an ε₂ under 2, or under 5 if that zero is sharp. The strongest peak of energy loss can lie far higher. Over 8 eV ε₁ often grazes zero, so the plasmon can be many eV wide, and another zero could have counted. Its energy hasn't been tested against measurement."], "values": {"unscreened_plasma_energy_of_free_electrons_eV": 5.17, "least_unscreened_plasma_energy_over_polarisations_eV": 4.41, "polarisation_of_plasmon_and_onset": "along a", "lowest_plasmon_eV": 11.99, "interband_onset_eV": null, "reflectance_percent": {"450 nm": 52, "550 nm": 58, "633 nm": 60, "650 nm": 60}, "permittivity_at_633_nm": {"ε1": -6.7, "ε2": 16}, "dip_in_reflectance": {"wavelength_nm": 430, "reflectance_percent": 51}, "interband_ε2": {"0.5 eV": 52, "0.75 eV": 44, "1 eV": 29, "1.25 eV": 23, "1.5 eV": 16, "2 eV": 15, "3 eV": 11, "5 eV": 5.3}, "plasmonic_quality_−ε1/ε2_at_633_nm": 0.43, "colour_CIELAB": {"L*": 81, "a*": 0, "b*": 6, "C*": 6}, "sunlight_absorbed_by_an_opaque_piece_percent": 35, "daylight_through_a_10_nm_film_percent": 32, "width_of_hyperbolic_range_eV": 0.0, "absorption_of_a_small_sphere_in_water_um2_per_um3": {"400 to 700 nm": 22, "700 to 1350 nm": 5.9}, "mean_interband_ε2_from_800_to_2500_nm": 32}, "structure": {"cell": {"a": 4.297, "b": 4.323, "c": 10.2}, "sites": [["Sr", "2a", 0, 0, 0], ["Ni", "2b", 0, 0.5, 0.2449], ["Zn", "2a", 0, 0, 0.3677], ["Zn", "2b", 0, 0.5, 0.7506], ["Ga", "2a", 0, 0, 0.6331]], "relaxed_in": "r²SCAN", "starting_structure": "a calculated one from the Alexandria database"}, "ground_state": {"method": "r²SCAN", "program": "dft", "energy_above_hull_meV_per_atom": 104, "magnetic_order": "none"}, "notes_on_the_results": {"notes": ["The free electrons' plasma energy is 5.17 eV (5.6 along a, 5.4 along b and 4.4 along c). The plasmon is given for light polarised along a, where the crystal conducts best. With the transitions between bands, the lowest plasmon lies at 11.99 eV, where that polarisation's ε₁ rises through zero and ε₂, with the free electrons' part, is 0.62.", "For light polarised along a, the ε₂ of the transitions between bands is already over 1 at 0.3 eV, the lowest energy that is looked at, so no onset is given. A clear window, in which it stays under 1 just above the plasmon, is looked for only where the plasmon lies under 5 eV.", "At 633 nm, by axis, ε is −8.7 + 13i along a, −8.6 + 19i along b and −2.9 + 15i along c. Depending on the polarisation, it reflects 63% along a, 63% along b and 53% along c, a contrast of 10 points.", "The absorption of a small sphere of it in water has no strong, clear peak between 0.5 and 5 eV, but rises to 90 μm² per μm³ by 5 eV. The sphere's plasmon needs ε₁ near −3.5 and a small ε₂."]}, "run_times": {"this_property": ["r²SCAN single point with independent-particle optics (5 atoms, 600 k-points, 73 bands, k·p interpolation between the k-points): 1.9 min on 4 vCPUs (Intel Xeon)."]}}